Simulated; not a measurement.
{"formula": "TiRuIrGa", "space_group": "F-43m", "property": "relaxed structure and formation energy", "method": {"name": "r²SCAN", "program": "our DFT code", "known_error": "On alloys and other crystals with few anions or none in our tests, it missed measured formation enthalpies by 0.05 eV per atom and volumes by 1.5% on average. Its competing phases and elements may have used one too. Put on one zero, their energies agreed within 0.13 meV per atom in nine of ten, but about one magnetic run in fifty ended in another state."}, "notes": ["A learned potential took the relaxation's first steps, and DFT finished it. No distortion of lower symmetry was looked for, except any that an order of spins or orbitals brings, so the crystal may be unstable against one.", "The values with spin–orbit coupling rest on a further run, with no atom moved. All the others leave it out. In our tests on six compounds, our DFT code and VASP differed by 0.01 eV per atom on average in the coupling's effect on the formation energy.", "The hull is built from a list of measured and predicted phases of these elements, in the same method. Most of those were relaxed by a learned potential and then loosely by DFT, which in a few left the potential's cell as it was.", "In our tests the cohesive energies of 22 transition metals missed by 0.4 eV per atom on average, and a compound carries its elements' errors in proportion.", "Our list of phases has no other structure of this formula, so none was compared.", "Its two gaps alone don't show whether spin–orbit coupling has inverted the bands.", "In an intermetallic compound, boride, carbide or silicide of a transition metal, the gap in r²SCAN can be too wide as well as too narrow."], "caution": "Some of these results are doubtful; see the notes after them.", "structure": {"cell": {"a": 6.073}, "sites": [["Ti", "4a", 0, 0, 0], ["Ru", "4c", 0.25, 0.25, 0.25], ["Ir", "4d", 0.75, 0.75, 0.75], ["Ga", "4b", 0.5, 0.5, 0.5]], "relaxed_in": "r²SCAN", "before_relaxation": {"source": "a calculated one from the Open Quantum Materials Database", "space_group": "F-43m", "cell": {"a": 6.109}, "sites": [["Ti", "4a", 0, 0, 0], ["Ru", "4c", 0.25, 0.25, 0.25], ["Ir", "4d", 0.75, 0.75, 0.75], ["Ga", "4b", 0.5, 0.5, 0.5]]}}, "values": {"formation_energy_eV_per_atom": -0.883, "energy_above_hull_meV_per_atom": 0, "cohesive_energy_eV_per_atom": 6.12, "band_gap_eV": 0.06, "gap_is_direct": false, "least_direct_gap_eV": 0.14, "density_g_per_cm3": 12.19, "volume_Å3_per_atom": 14.0, "magnetic_order": "none", "formation_energy_with_spin_orbit_eV_per_atom": -0.873, "band_gap_with_spin_orbit_eV": 0.06, "least_direct_gap_with_spin_orbit_eV": 0.17, "dimensions_of_bonding": 3, "is_polar": false, "nearest_neighbours_Å": {"Ru–Ga": 2.63, "Ti–Ir": 2.63, "Ti–Ru": 2.63}, "neighbours": {"Ti": "4 Ru at 2.63 Å, 4 Ir at 2.63 Å and 6 Ga at 3.04 Å", "Ru": "4 Ti at 2.63 Å, 4 Ga at 2.63 Å and 6 Ir at 3.04 Å", "Ir": "4 Ti at 2.63 Å, 4 Ga at 2.63 Å and 6 Ru at 3.04 Å", "Ga": "4 Ru at 2.63 Å, 4 Ir at 2.63 Å and 6 Ti at 3.04 Å"}, "lowest_mixture_of_other_formulas": [{"formula": "Ir2TiGa", "space_group": "I4/mmm", "share_of_atoms": 0.5, "formation_energy_eV_per_atom": -0.874, "structure_is_from": "OQMD"}, {"formula": "Ru2TiGa", "space_group": "Fm-3m", "share_of_atoms": 0.5, "formation_energy_eV_per_atom": -0.682, "structure_is_from": "the Materials Project"}], "energy_above_that_mixture_meV_per_atom": -106}, "notes_on_the_results": {"notes": ["With a gap as narrow as this crystal's, r²SCAN can put the wrong valley lowest, as it does in Ge.", "The formation energy is relative to ω-Ti (lower in r²SCAN than its usual form), hcp Ru, fcc Ir and α-Ga.", "The relaxed crystal is itself among the listed phases, one from Alexandria.", "No lower state came from starting with parallel spins.", "The band gap is indirect, from Γ to a point near k = (0.87, 0, 0). The least direct gap lies at Γ. Here k is in the reciprocal axes of the conventional cell."]}, "run_times": {"relaxation_and_ground_state": ["The learned potential PET-MAD, first guess at the structure, which DFT may not use (4 atoms): 14 s on 4 vCPUs (Intel Xeon).", "Our DFT code, r²SCAN single point, 5 runs (4 atoms): from 5 s (8×8×8 k-mesh, light settings) to 7 s (8×8×8 k-mesh, spin-polarised, light settings) on 4 vCPUs (AMD EPYC), summing to 30 s.", "Our DFT code, r²SCAN relaxation, 2 runs (4 atoms): 8 s (9×9×9 k-mesh, 5 steps) and 14 s (16×16×16 k-mesh, 3 steps) on 4 vCPUs (AMD EPYC).", "Our DFT code, r²SCAN single point with band energies, 4 runs (4 atoms, 9×9×9 k-mesh): from 5 s (bands at 8 k-points) to 9 s (bands at 133 k-points) on 4 vCPUs (AMD EPYC), summing to 24 s.", "Our DFT code, r²SCAN+SOC single point with band energies, 2 runs (4 atoms, 8×8×8 k-mesh): 11 s (bands at 8 k-points) and 11 s (with a search for the band edges over many further k-points) on 4 vCPUs (AMD EPYC).", "Together these used 7.5 vCPU-minutes."]}}